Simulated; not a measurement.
{"formula": "GaSb", "space_group": "F-43m", "property": "a dopant's or impurity's charge states, levels and formation energy", "of": {"defect": "Sr on Ga's site"}, "series": ["Guests on Ga's site in GaSb (F-43m)", "Sr on Ga's site in different crystals"], "results": {"r²SCAN+rVV10": {"method": {"name": "r²SCAN+rVV10 supercell at one k-point, searched from several starting structures in PBEsol, corrected for its size, and set against HSE06's band edges, with the energies of the states that are stable or nearly so from a larger supercell of 128 atoms at four k-points", "program": "VASP 6.6.1 for the supercells and the alignment of the band edges, and our DFT code for the host's permittivities, gap in HSE06 and competing phases, with our own scripts for the search, the relaxations and the size correction", "known_error": "As it's run here, 23 levels of single acceptors were 0.20 eV from measured ones on average, or 48% of their mean depth, and mostly too deep. It gave no value for 1 more, which may be the harder ones. The tests of the method as it's run here weren't blind: the calculation, and our rules for which values count, were refined after results on those cases had been seen, though nothing was fitted to them. With earlier builds and no larger supercell, a blind test missed our pass mark on 15 acceptors, whose depths were 0.20 eV from measured ones on average (75% of the mean depth), and mostly too large. Formation energies were checked only for 8 interstitial 3d metals in Si, and were 0.43 eV (16%) from measured ones on average, and mostly too low.", "formation_energies": "They are VASP's, all lowered by 0.01 eV, which is our DFT code's difference from it on single points at a charge of −1, each with its own elements. That is because VASP's PAW files here are lighter."}, "values": {"host_band_gap_in_HSE06_eV": 0.88, "stable_charges": [1, 0, -1], "transition_levels": [{"charges": "+1/0", "above_valence_band_eV": 0.13, "below_conduction_band_eV": 0.75}, {"charges": "0/-1", "above_valence_band_eV": 0.21, "below_conduction_band_eV": 0.66}], "formation_energy_with_fermi_level_at_valence_band_top_eV": {"+1": 2.65, "0": 2.78, "-1": 3.0}, "formation_energy_with_fermi_level_in_mid_gap_eV": 2.56, "growth_for_these_energies": {"favours_the_defect": "most", "chemical_potentials_from_elements_at_0_K_eV": {"Sr": -2.25, "Ga": -0.32}, "in_equilibrium_with": ["solid Sr₂Sb₃ from the Materials Project", "solid Sr₃GaSb₃ from the Materials Project"]}, "unpaired_electrons": {"+1": 0, "0": 1, "-1": 0}, "capture_of_a_carrier": {"check_of_the_relaxation_energy": {"method": "r²SCAN+rVV10 in VASP, on its own structures, corrected for each cell's size", "in_the_first_supercell_at_one_k_point_eV": 0.48, "in_128_atoms_with_four_k_points_eV": 0.31, "note": "If the defect's level is nearly degenerate, those four can hide a real Jahn–Teller distortion, and that cell's value may itself be too low."}, "doubt": "In r²SCAN+rVV10 a larger supercell with four k-points makes the relaxation energy 35% lower. If the defect's level is nearly degenerate, those four can hide a real Jahn–Teller distortion, and that cell's value may itself be too low. Neither cell's value is known to be right. This capture's own is the first cell's, so it and the distance, Huang–Rhys factor, barrier and emission that go with it can't be trusted. The zero-phonon line doesn't depend on it.", "charge_before": 0, "captures": "electron", "zero_phonon_line_eV": 0.66, "relaxation_energy_eV": 0.48, "mean_phonon_energy_meV": null, "huang_rhys_factor": null, "classical_barrier_to_nonradiative_capture_eV": null, "emission_peak_if_radiative_eV": null, "emission_width_at_300_K_eV": null}}, "bader_charges": {"method": "Bader's partition of r²SCAN+rVV10's density in our DFT code, on VASP's structures and spins, in units of e. They are usually much smaller than formal charges.", "by_the_cell's_charge": {"+1": {"guest": 1.37, "atom_that_it_replaces": 0.37, "nearest_neighbours": [{"element": "Ga", "count": 4, "mean_charge": 0.32, "in_the_perfect_crystal": 0.37}, {"element": "Sb", "count": 6, "mean_charge": -0.48, "in_the_perfect_crystal": -0.37}]}, "0": {"guest": 1.37, "atom_that_it_replaces": 0.37, "nearest_neighbours": [{"element": "Ga", "count": 4, "mean_charge": 0.31, "in_the_perfect_crystal": 0.37}, {"element": "Sb", "count": 5, "mean_charge": -0.53, "in_the_perfect_crystal": -0.37}]}, "−1": {"guest": 1.29, "atom_that_it_replaces": 0.37, "nearest_neighbours": [{"element": "Ga", "count": 3, "mean_charge": 0.24, "in_the_perfect_crystal": 0.37}, {"element": "Sb", "count": 6, "mean_charge": -0.54, "in_the_perfect_crystal": -0.37}]}}}, "second_code": {"method": "Our DFT code repeated the stable states in r²SCAN+rVV10 as single points on VASP's structures and spins, with its own PAW files and its own energies of the elements. It then searched each for a lower electronic state, with the spin free and the atoms held. The structures, the band edges, any change in a larger supercell and any hydrogen-like estimate are taken from the first calculation, so those aren't checked.", "levels_above_valence_band": {"(+1/0)": {"VASP_eV": 0.13, "dft_eV": 0.13, "difference_as_percent_of_the_gap": 0.2}, "(0/−1)": {"VASP_eV": 0.21, "dft_eV": 0.22, "difference_as_percent_of_the_gap": 0.1}}, "formation_energy_from_the_elements_in_mid_gap": {"VASP_eV": 0.64, "dft_eV": 0.63, "difference_as_percent": -1.3}, "search_by_charge": {"+1": "It found no state more than 0.05 eV lower.", "0": "It found no state more than 0.05 eV lower.", "−1": "It found no state more than 0.05 eV lower."}}, "g0w0": {"method": "Our DFT code ran G₀W₀ from r²SCAN, without spin–orbit coupling, on the host's own cell, with a k-mesh of 4×4×4, and on the defect's closed shells, with the supercell's 54 sites and one k-point. A closed shell's quasiparticle gives the level with the atoms held, and our own code corrects that for the cell's size, taking its charge as a point. VASP's energy of the relaxation that follows is added where an electron leaves, and subtracted where one arrives. A level that takes several electrons at once is the mean of its steps. These levels weren't converged in the cell's size or checked against measurements, and a d or f level can depend strongly on the functional from which G₀W₀ starts.", "host's_gap_eV": 0.86, "levels": {"(+1/0)": {"r²SCAN+rVV10's_level_as_percent_of_HSE06's_gap": 14, "G₀W₀'s_level_above_its_valence_band_eV": 0.19, "as_percent_of_its_gap": 22, "steps": [{"from_charge": 1, "to_charge": 0, "G₀W₀'s_level_with_the_atoms_held_eV": 0.95, "r²SCAN+rVV10's_relaxation_energy_eV": 0.28, "change_in_a_larger_supercell_eV": -0.49}]}, "(0/−1)": {"r²SCAN+rVV10's_level_as_percent_of_HSE06's_gap": 24, "no_value_in_G₀W₀": "Some of the charge went to a band."}}}}, "HSE06": {"method": {"name": "HSE06 supercell at one k-point, with the atoms relaxed from where r²SCAN+rVV10 left them after a search in PBEsol, and corrected for its size, with r²SCAN+rVV10's changes of energy in a larger supercell of 128 atoms at four k-points", "program": "Our DFT code, after the semilocal runs in VASP 6.6.1, with our own scripts for the search, the relaxations and the size correction", "known_error": "As it's run here, 22 levels of single acceptors were 0.12 eV from measured ones on average, or 29% of their mean depth. It gave no value for 2 more, which may be the harder ones. The tests of the method as it's run here weren't blind: the calculation, and our rules for which values count, were refined after results on those cases had been seen, though nothing was fitted to them."}, "values": {"host_band_gap_eV": 0.88, "stable_charges": [1, 0, -1], "transition_levels": [{"charges": "+1/0", "above_valence_band_eV": 0.09, "below_conduction_band_eV": 0.79}, {"charges": "0/-1", "above_valence_band_eV": 0.13, "below_conduction_band_eV": 0.75}]}}, "DD-RSH-CAM": {"method": {"name": "DD-RSH-CAM supercell at one k-point, with the atoms relaxed from where r²SCAN+rVV10 left them after a search in PBEsol, and corrected for its size, with r²SCAN+rVV10's changes of energy in a larger supercell of 128 atoms at four k-points", "program": "Our DFT code, after the semilocal runs in VASP 6.6.1, with our own scripts for the search, the relaxations and the size correction", "known_error": "As it's run here, 20 levels of single acceptors were 0.53 eV from measured ones on average, or 122% of their mean depth, and mostly too deep. We count that as a miss. It gave no value for 4 more, which may be the harder ones. The tests of the method as it's run here weren't blind: the calculation, and our rules for which values count, were refined after results on those cases had been seen, though nothing was fitted to them."}, "values": {"host_band_gap_eV": 1.01, "stable_charges": [1, 0, -1], "transition_levels": [{"charges": "+1/0", "above_valence_band_eV": 0.14, "below_conduction_band_eV": 0.87}, {"charges": "0/-1", "above_valence_band_eV": 0.14, "below_conduction_band_eV": 0.87}]}}}, "agreement": "The functionals r²SCAN+rVV10, HSE06 and DD-RSH-CAM agree that this defect can turn positive (a donor level) or negative (an acceptor level), and that it is stable at a charge of +1, 0 and −1. A level counts here however deep it is, and needn't dope the crystal. Of the levels that can be compared, (0/−1) differs most: r²SCAN+rVV10, HSE06 and DD-RSH-CAM put it 24%, 15% and 14% of the way up their gaps, and differ by 10% of the gap. These results aren't independent: the hybrids start from r²SCAN+rVV10's structures and spins, or from each other's, and try no other charge, and r²SCAN+rVV10 takes HSE06's band edges.", "formation_energy_from_the_elements_in_mid_gap": {"about": "The guest comes from its element at 0 K, and any atom that it replaces returns to its own, so no compound limits their chemical potentials. The Fermi level is in the middle of HSE06's gap, and each method has its own lowest charge there. The elements have r²SCAN's structures and magnetic orders in each method, but for weak moments and moves worth under 0.05 eV, and any change that r²SCAN found in a larger supercell is added in each. Unless it's noted otherwise, the r²SCAN and rev-vdW-DF2 values are VASP's, shifted by our DFT code's difference from it on single points in r²SCAN. The HSE06 value comes from the same code and supercells as its levels, with no dispersion forces. The rev-vdW-DF2 value comes from single points in VASP on r²SCAN's structures and spins, at each charge within 0.5 eV of the lowest in r²SCAN. HSE06's and rev-vdW-DF2's formation energies haven't been checked against measurements.", "r²SCAN+rVV10": {"program": "VASP, shifted towards our DFT code", "charge": -1, "energy_eV": 0.63}, "HSE06": {"program": "our DFT code", "charge": -1, "energy_eV": 0.97, "by_charge_with_fermi_level_at_valence_band_top_eV": {"+1": 1.19, "0": 1.28, "−1": 1.41}}, "rev-vdW-DF2": {"program": "VASP, shifted towards our DFT code", "charge": -1, "energy_eV": 0.43}, "agreement": {"on_the_sign": "they agree", "spread_eV": 0.54, "spread_as_percent_of_the_mean_size": 80}}, "explaining_quantities": {"about": "These are for the first supercell, and the charges that came out stable, except those whose energy is only an estimate. Each functional relaxes from the last one's structure, and stops once it's predicted to gain under 8 meV more (16 in r²SCAN, after its first step), so distances may be a few hundredths of an Å off its own minimum, or still the last one's. One k-point can split bonds that should be equal, by as much as 6% for a soft centre in a narrow gap, and so a splitting of that size doesn't show a real distortion. A guest's move off its site may be false too. Orbitals are Kohn–Sham ones at the supercell's one k-point, which misses the band edges, and count from that functional's own valence-band top with no correction for the cell's charge, so they aren't transition levels. The nearest atoms needn't all be bonded.", "host_band_edges_on_r²SCAN+rVV10's_structure_with_the_mean_potentials_aligned": {"r²SCAN+rVV10": {"valence_band_top_eV": 0.0, "conduction_band_bottom_eV": 0.5}, "HSE06": {"valence_band_top_eV": -0.2, "conduction_band_bottom_eV": 0.67}}, "host_static_permittivity_in_r²SCAN_principal_values": [16.3, 16.3, 16.3], "r²SCAN+rVV10": {"moments_and_shares": "within VASP's atomic spheres", "nearest_atoms_of_the_replaced_atom_Å": {"Sb": [2.64, 2.64, 2.64, 2.64]}, "by_charge": {"+1": {"nearest_atoms_Å": {"Sb": [3.08, 3.11, 3.29, 3.3, 3.58, 3.59], "Ga": [3.58, 3.6, 3.64, 3.65]}, "guest_off_its_site_Å": 1.42, "largest_move_of_a_host_atom_Å": 1.06, "the_cell's_moment_μB": 0, "highest_filled_orbital": {"eV": -0.32, "percent_on_the_guest": 0}, "lowest_empty_orbital": {"eV": 0.75, "percent_on_the_guest": 4}}, "0": {"nearest_atoms_Å": {"Sb": [3.07, 3.08, 3.27, 3.28, 3.74, 3.75], "Ga": [3.62, 3.63, 3.64, 3.67]}, "guest_off_its_site_Å": 1.39, "largest_move_of_a_host_atom_Å": 0.98, "the_cell's_moment_μB": 1, "moment_on_the_guest_μB": 0.02, "highest_filled_orbital": {"eV": 0.31, "percent_on_the_guest": 4}, "lowest_empty_orbital": {"eV": 0.66, "percent_on_the_guest": 4}}, "-1": {"nearest_atoms_Å": {"Sb": [2.98, 2.98, 3.0, 3.35, 3.38, 3.38], "Ga": [3.07, 3.07, 3.1]}, "guest_off_its_site_Å": 2.07, "largest_move_of_a_host_atom_Å": 0.69, "the_cell's_moment_μB": 0, "highest_filled_orbital": {"eV": 0.03, "percent_on_the_guest": 4}, "lowest_empty_orbital": {"eV": 1.21, "percent_on_the_guest": 1}}}}, "HSE06": {"moments_and_shares": "Hirshfeld's and Voronoi's, in our DFT code", "nearest_atoms_of_the_replaced_atom_Å": {"Sb": [2.64, 2.64, 2.64, 2.64]}, "by_charge": {"+1": {"nearest_atoms_Å": {"Sb": [3.09, 3.12, 3.24, 3.24, 3.6, 3.61], "Ga": [3.6, 3.61, 3.66, 3.66]}, "guest_off_its_site_Å": 1.39, "largest_move_of_a_host_atom_Å": 1.06, "the_cell's_moment_μB": 0, "highest_filled_orbital": {"eV": -0.37, "percent_on_the_guest": 1}, "lowest_empty_orbital": {"eV": 1.06, "percent_on_the_guest": 5}}, "0": {"nearest_atoms_Å": {"Sb": [3.07, 3.07, 3.2, 3.21, 3.8, 3.81], "Ga": [3.65, 3.67, 3.67, 3.7]}, "guest_off_its_site_Å": 1.31, "largest_move_of_a_host_atom_Å": 0.97, "the_cell's_moment_μB": 1, "moment_on_the_guest_μB": 0.06, "highest_filled_orbital": {"eV": 0.3, "percent_on_the_guest": 4}, "lowest_empty_orbital": {"eV": 0.9, "percent_on_the_guest": 5}}, "-1": {"no_atom_moved_in_this_functional": true, "nearest_atoms_Å": {"Sb": [2.98, 2.98, 3.0, 3.35, 3.38, 3.38], "Ga": [3.07, 3.07, 3.1]}, "guest_off_its_site_Å": 2.07, "largest_move_of_a_host_atom_Å": 0.69, "the_cell's_moment_μB": 0, "highest_filled_orbital": {"eV": -0.01, "percent_on_the_guest": 3}, "lowest_empty_orbital": {"eV": 1.62, "percent_on_the_guest": 1}}}}, "DD-RSH-CAM": {"moments_and_shares": "Hirshfeld's and Voronoi's, in our DFT code", "nearest_atoms_of_the_replaced_atom_Å": {"Sb": [2.64, 2.64, 2.64, 2.64]}, "by_charge": {"+1": {"nearest_atoms_Å": {"Sb": [3.09, 3.12, 3.25, 3.25, 3.54, 3.55], "Ga": [3.59, 3.6, 3.63, 3.64]}, "guest_off_its_site_Å": 1.43, "largest_move_of_a_host_atom_Å": 1.07, "the_cell's_moment_μB": 0, "highest_filled_orbital": {"eV": -0.33, "percent_on_the_guest": 1}, "lowest_empty_orbital": {"eV": 1.08, "percent_on_the_guest": 4}}, "0": {"nearest_atoms_Å": {"Sb": [3.07, 3.07, 3.23, 3.23, 3.72, 3.74], "Ga": [3.62, 3.64, 3.64, 3.67]}, "guest_off_its_site_Å": 1.39, "largest_move_of_a_host_atom_Å": 0.98, "the_cell's_moment_μB": 1, "moment_on_the_guest_μB": 0.05, "highest_filled_orbital": {"eV": 0.34, "percent_on_the_guest": 4}, "lowest_empty_orbital": {"eV": 0.91, "percent_on_the_guest": 5}}, "-1": {"nearest_atoms_Å": {"Sb": [2.98, 2.98, 3.0, 3.33, 3.35, 3.36], "Ga": [3.08, 3.08, 3.11]}, "guest_off_its_site_Å": 2.07, "largest_move_of_a_host_atom_Å": 0.77, "the_cell's_moment_μB": 0, "highest_filled_orbital": {"eV": 0.03, "percent_on_the_guest": 3}, "lowest_empty_orbital": {"eV": 1.59, "percent_on_the_guest": 2}}}}}, "structure": {"host": {"relaxed_in": "r²SCAN+rVV10", "relaxed_by": "our DFT code", "cell": {"a": 6.105}, "sites": [["Ga", "4a", 0, 0, 0], ["Sb", "4c", 0.25, 0.25, 0.25]], "starting_structure": "a calculated one from the Materials Project"}, "defect_in_r²SCAN+rVV10": {"supercell_vectors_Å": [[9.157, 0.0, -9.157], [0.0, 9.157, -9.157], [9.157, 9.157, 0.0]], "the_16_nearest_atoms_from_the_guest_by_charge_Å": {"+1": [["Sb", -2.17, -0.22, 2.18], ["Sb", 2.18, -0.39, -2.18], ["Sb", -1.39, 2.7, -1.27], ["Sb", 1.27, 2.71, 1.39], ["Sb", 1.38, -2.93, 1.52], ["Ga", 0.02, -1.64, -3.19], ["Sb", -1.51, -2.95, -1.38], ["Ga", 3.2, -1.64, -0.01], ["Ga", -3.27, -1.6, 0.16], ["Ga", -0.17, -1.59, 3.29], ["Ga", -3.07, 1.52, -2.92], ["Ga", 2.93, 1.53, 3.07], ["Ga", -0.05, -4.63, 0.07], ["Ga", 3.11, 1.87, -3.09], ["Sb", -1.6, -0.04, -4.52], ["Sb", 4.54, -0.04, 1.61]], "0": [["Sb", -2.12, -0.56, 2.15], ["Sb", 2.16, -0.52, -2.12], ["Sb", -1.31, 2.68, -1.34], ["Sb", 1.36, 2.67, 1.33], ["Ga", -3.18, -1.72, 0.01], ["Ga", 0.05, -1.71, -3.21], ["Ga", 0.02, -1.71, 3.22], ["Ga", 3.25, -1.71, -0.01], ["Sb", -1.46, -3.11, -1.49], ["Sb", 1.52, -3.09, 1.49], ["Ga", -2.98, 1.5, -3.01], ["Ga", 3.04, 1.5, 3.01], ["Ga", -3.1, 1.65, 3.12], ["Ga", 0.04, -4.72, 0.01], ["Ga", 3.17, 1.65, -3.14], ["Sb", -4.55, -0.09, -1.53]], "-1": [["Sb", -0.37, -0.32, 2.94], ["Sb", 2.95, -0.31, -0.35], ["Sb", -0.28, 2.98, -0.28], ["Ga", 1.42, -1.89, -1.95], ["Ga", -1.96, -1.9, 1.4], ["Ga", -1.9, 1.52, -1.92], ["Sb", -0.3, -3.32, -0.31], ["Sb", -3.35, -0.25, -0.32], ["Sb", -0.3, -0.24, -3.36], ["Sb", 2.29, 2.4, 2.28], ["Ga", 1.18, -1.87, 4.31], ["Ga", 4.32, -1.88, 1.18], ["Ga", 4.32, 1.22, -1.91], ["Ga", -1.92, 1.21, 4.32], ["Ga", -1.88, 4.37, 1.2], ["Ga", 1.2, 4.37, -1.88]]}}}, "notes": {"on all the methods": ["Charges from +1 to −1 were calculated, in a supercell of 54 atoms whose images lie 12.9 Å apart. There, at one mean-value k-point, away from Γ, VASP relaxed 50 defect structures with PBEsol, and then, with r²SCAN+rVV10, the best at each charge that the defect held. A relaxation stops, often at its first step in the second functional, once it is predicted to gain under 4 meV more in the first or 8 meV in the second (16 after its first step), and that gain is counted. One that runs out of steps may have up to 50 meV left. The size correction (after Kumagai and Oba) uses a static permittivity of 16.3. Across a direct gap of only 0.53 eV that permittivity may be too large, and so the correction too small. Of the structures in PBEsol, 36 began from random distortions, at charges of +1, 0 and −1, and three of these came to no usable end. Where PBEsol left other forms near the best there, the lowest few were relaxed in r²SCAN+rVV10 too. Last, three in PBEsol began from the best structure of a nearby charge. That stage found no clearly lower state that is counted. Since the first supercell's size can decide between close structures, five more of them, at charges of 0 and −1, were relaxed in r²SCAN+rVV10 in a larger one too. No clearly lower state came of that.", "At a charge of −1 it has moved so far that it is really an interstitial beside a vacancy.", "This Sr has no valence electron left to give once the defect's charge is −1, so at +1 the further holes are on the host's atoms.", "At a charge of +1 the larger supercell changed the energy by far more than is usual, so the two cells may have relaxed to different structures, and the energies and levels there are less sure.", "Only the nearest neighbours are listed, so longer bonds may be left out.", "Every value leaves out spin–orbit coupling, which in r²SCAN+rVV10 narrows the host's gap by 0.22 eV (42%).", "The host was relaxed with its symmetry kept. On a coarser k-mesh that both codes took, VASP's gap with the supercell's PAW files differs from our DFT code's in HSE06 by +0.007 eV (+0.8%), and in DD-RSH-CAM by +0.060 eV (+5.9%). The conduction-band bottom is set by our DFT code's gap, so depths below it from VASP's cells would change by as much against VASP's own.", "DD-RSH-CAM's share of exact exchange comes from the electronic permittivity in r²SCAN, and wasn't made self-consistent. Fitted to the screening in the random-phase approximation on r²SCAN's bands, its inverse range is 1.16 Å⁻¹.", "The search can still miss a lower structure. In 91 settled defects of a random sample, twelve further random starting structures at each charge that they held lowered the least energy at some Fermi level by over 0.1 eV in 11, in r²SCAN's first supercell. The median of those falls was 0.4 eV (17% of the gap), and the largest 1.9 eV. Counting unstable charges too, 27 of 424 states fell by over 0.1 eV. This record's values include no such further random structures.", "To scale any error here, 0.1 eV is 11% of this crystal's gap in HSE06. The tests and other runs of ours that the methods' notes cite mostly used earlier builds of the programs."], "on r²SCAN+rVV10": ["Aligned by the mean electrostatic potential, HSE06's valence-band top lies 0.20 eV below r²SCAN+rVV10's, and its conduction-band bottom 0.18 eV above r²SCAN+rVV10's, whose gap is 0.50 eV with the supercell's settings. Unless it is said below, a deep level stays put while those edges move, so its depth changes by that edge's shift.", "With r²SCAN+rVV10, VASP also relaxed the states that are stable or nearly so in a larger supercell, of 128 atoms whose images lie 17.3 Å apart, and corrected them likewise. That changed their energies by +0.94 eV at +1, +0.45 eV at 0 and +0.18 eV at −1. In that cell they and the perfect crystal were last relaxed with four k-points in place of one, which by itself changed their energies by up to 0.37 eV. The results include those changes, while the structures and the relaxation that follows a capture are the first cell's. Any other charge takes the change of the nearest one that was repeated. Counting from the valence-band top, the first cell alone gave (+1/−1) at 0.55 eV. A still larger cell might move (+1/0), (0/−1) and the formation energy by up to as much again, either way.", "At a charge of −1, it has 6 Sb at 2.98 to 3.38 Å and 3 Ga at 3.07 to 3.10 Å, where Ga had 4 Sb at 2.64 Å (of which 1 Sb is now 4.03 Å away), and lies 2.1 Å off the site. At a charge of 0, with one unpaired electron and 41% of the atoms' spin on two Sb, it has 5 Sb at 3.07 to 3.74 Å and 4 Ga at 3.62 to 3.67 Å, where Ga had 4 Sb at 2.64 Å, and lies 1.4 Å off the site, and 2 Sb atoms have moved 0.9 to 1.0 Å away from the defect's site. At a charge of +1, it has 6 Sb at 3.08 to 3.59 Å and 4 Ga at 3.58 to 3.65 Å, where Ga had 4 Sb at 2.64 Å, and lies 1.4 Å off the site, and 2 Sb atoms have moved 0.8 to 1.1 Å away from the defect's site, and two Sb have formed a bond of 3.21 Å.", "At a charge of 0 the defect can capture an electron from the conduction-band bottom, which frees 0.66 eV. The atoms then rearrange, by 22.3 amu^½ Å in mass-weighted distance, and give 0.48 eV to phonons. An atom moves by 1.5 Å or more, even to the nearest copy of the final structure. Any error in HSE06's gap passes into these energies. So this capture's relaxation probably includes a step from one well to another, which one pair of parabolas doesn't describe, and no phonon energy, Huang–Rhys factor, barrier or width is given. In our tests of an earlier version of this method in GaN, emission peaks were 0.15 to 0.9 eV too low, or 4 to 26% of its gap. In r²SCAN+rVV10 a larger supercell with four k-points makes the relaxation energy 35% lower. If the defect's level is nearly degenerate, those four can hide a real Jahn–Teller distortion, and that cell's value may itself be too low. Neither cell's value is known to be right. This capture's own is the first cell's, so it and the distance, Huang–Rhys factor, barrier and emission that go with it can't be trusted. The zero-phonon line doesn't depend on it.", "The supercell's shape and volume were held, and the strain around this Sr reaches its images, so the formation energies may be too high or too low.", "The level (+1/0) lies inside r²SCAN's own valence band, and would leave the gap if it moved with that edge to HSE06's. The charge 0 is stable by only 0.04 eV, which is within this method's error, so it may not be stable at all.", "The chemical potentials rest on energies at 0 K in r²SCAN+rVV10, by our DFT code, of the elements, the host and any competing phases, each relaxed within its symmetry and searched for lower magnetic states in small cells. Those phases were picked from lists of known and predicted crystals by earlier calculations and learned potentials' estimates, so one may have been missed. Unmeasured cells that seem to be only the host with a little of the guest weren't counted."], "on HSE06": ["Our DFT code then relaxed the perfect cell and three of the defect's structures in HSE06, on the same lattice but without dispersion forces. The perfect cell's atoms hardly moved. The valence-band top is the perfect cell's highest level, moved by HSE06's step from its k-point to the true top, and the gap of 0.9 eV is HSE06's by our DFT code.", "At each structure's end our DFT code searched for a lower electronic state, with the net spin free. The atoms were held in that search, so it can miss a state that is lower only once they have moved. For the states that count it found none more than 0.03 eV lower.", "With r²SCAN+rVV10, VASP also relaxed the states that are stable or nearly so in a larger supercell, of 128 atoms whose images lie 17.3 Å apart, and corrected them likewise. That changed their energies by +0.94 eV at +1, +0.45 eV at 0 and +0.18 eV at −1. In that cell they and the perfect crystal were last relaxed with four k-points in place of one, which by itself changed their energies by up to 0.37 eV. HSE06 wasn't run in that cell, and its energies at those charges are given the same changes. A still larger cell might move a level by up to as much again, either way. Any other charge takes the change of the nearest one that was repeated.", "As the Fermi level rises through the gap, the defect's charge goes from +1 to 0, then −1. (+1/0) lies 0.09 eV above the valence-band top and 0.79 eV below the conduction-band bottom. (0/−1) lies 0.13 eV above the valence-band top and 0.75 eV below the conduction-band bottom.", "Counting from the valence-band top, the study from r²SCAN+rVV10's energies, in the same gap, has (+1/0) at 0.13 eV; (0/−1) at 0.22 eV.", "At a charge of −1, it has 6 Sb at 2.98 to 3.38 Å and 3 Ga at 3.07 to 3.10 Å, where Ga had 4 Sb at 2.64 Å (of which 1 Sb is now 4.03 Å away), and lies 2.1 Å off the site. At a charge of 0, with one unpaired electron and 50% of the atoms' spin on three Sb, it has 4 Sb at 3.07 to 3.21 Å and 4 Ga at 3.65 to 3.70 Å, where Ga had 4 Sb at 2.64 Å, and lies 1.3 Å off the site, and 2 Sb atoms have moved 0.9 to 1.0 Å away from the defect's site. At a charge of +1, it has 6 Sb at 3.09 to 3.61 Å and 4 Ga at 3.60 to 3.66 Å, where Ga had 4 Sb at 2.64 Å, and lies 1.4 Å off the site, and 2 Sb atoms have moved 0.8 to 1.1 Å away from the defect's site, and two Sb have formed a bond of 3.20 Å.", "The defect's own relaxation in HSE06 gained 0.01 eV at +1, 0.01 eV at 0 and 0.00 eV at −1.", "The charge 0 is stable by only 0.02 eV, which is within this method's error, so it may not be stable at all. The level (+1/0) lies so near the valence-band top that the charge +1 may not be stable."], "on DD-RSH-CAM": ["Our DFT code then relaxed the perfect cell and three of the defect's structures in DD-RSH-CAM, on the same lattice but without dispersion forces. The perfect cell's atoms hardly moved. The valence-band top is the perfect cell's highest level, moved by DD-RSH-CAM's step from its k-point to the true top, and the gap of 1.0 eV is DD-RSH-CAM's by our DFT code. DD-RSH-CAM's share of exact exchange falls from 100% at short range to 7% at long range, which is the inverse of the crystal's electronic permittivity, and is half way between at 0.4 Å.", "At each structure's end our DFT code searched for a lower electronic state, with the net spin free. The atoms were held in that search, so it can miss a state that is lower only once they have moved. For the states that count it found none more than 0.03 eV lower.", "With r²SCAN+rVV10, VASP also relaxed the states that are stable or nearly so in a larger supercell, of 128 atoms whose images lie 17.3 Å apart, and corrected them likewise. That changed their energies by +0.94 eV at +1, +0.45 eV at 0 and +0.18 eV at −1. In that cell they and the perfect crystal were last relaxed with four k-points in place of one, which by itself changed their energies by up to 0.37 eV. DD-RSH-CAM wasn't run in that cell, and its energies at those charges are given the same changes. A still larger cell might move a level by up to as much again, either way. Any other charge takes the change of the nearest one that was repeated.", "As the Fermi level rises through the gap, the defect's charge goes from +1 to 0, then −1. (+1/0) lies 0.14 eV above the valence-band top and 0.87 eV below the conduction-band bottom. (0/−1) lies 0.14 eV above the valence-band top and 0.87 eV below the conduction-band bottom.", "Counting from the valence-band top, the study from r²SCAN+rVV10's energies, in HSE06's gap of 0.9 eV, has (+1/0) at 0.13 eV; (0/−1) at 0.22 eV. That puts (+1/0) 0.75 eV and (0/−1) 0.66 eV below HSE06's conduction-band bottom.", "At a charge of −1, it has 6 Sb at 2.98 to 3.36 Å and 3 Ga at 3.08 to 3.11 Å, where Ga had 4 Sb at 2.64 Å (of which 1 Sb is now 3.94 Å away), and lies 2.1 Å off the site, and one Sb atom has moved 0.8 Å towards the defect's site. At a charge of 0, with one unpaired electron and 49% of the atoms' spin on three Sb, it has 6 Sb at 3.07 to 3.74 Å and 4 Ga at 3.62 to 3.67 Å, where Ga had 4 Sb at 2.64 Å, and lies 1.4 Å off the site, and 2 Sb atoms have moved 0.9 to 1.0 Å away from the defect's site. At a charge of +1, it has 6 Sb at 3.09 to 3.55 Å and 4 Ga at 3.59 to 3.64 Å, where Ga had 4 Sb at 2.64 Å, and lies 1.4 Å off the site, and 2 Sb atoms have moved 0.8 to 1.1 Å away from the defect's site, and two Sb have formed a bond of 3.19 Å.", "The defect's own relaxation in DD-RSH-CAM gained 0.03 eV at +1, 0.02 eV at 0 and 0.02 eV at −1.", "The charge 0 is stable by only 0.01 eV, which is within this method's error, so it may not be stable at all."]}, "run_times": ["HSE06 single point, with a search for lower states, in our DFT code (54 atoms): 175 s on 8 vCPUs (AMD EPYC).", "HSE06 relaxation, with a search for lower states, in our DFT code, 4 runs (54 atoms): 77 to 1,018 s each on 8 vCPUs (AMD EPYC, Intel Xeon).", "HSE06 band edges of the host in our DFT code (2 atoms): 7 s on 16 vCPUs (AMD EPYC).", "DD-RSH-CAM single point, with a search for lower states, in our DFT code (54 atoms): 216 s on 8 vCPUs (AMD EPYC).", "DD-RSH-CAM relaxation, with a search for lower states, in our DFT code, 4 runs (54 atoms): 134 to 1,157 s each on 8 vCPUs (AMD EPYC, Intel Xeon).", "DD-RSH-CAM band edges of the host in our DFT code (2 atoms): 6 s on 16 vCPUs (AMD EPYC).", "HSE06 single point of a reference in our DFT code, 2 runs (1 to 4 atoms): 14 to 23 s each on 8 vCPUs (AMD EPYC, Intel Xeon).", "r²SCAN+rVV10 single point, with a search for lower states, in our DFT code, 4 runs (54 atoms): 44 to 152 s each on 8 vCPUs (AMD EPYC, Intel Xeon).", "r²SCAN+rVV10 single point of a reference in our DFT code, 2 runs (1 to 4 atoms): 6 s each on 8 vCPUs (AMD EPYC).", "G₀W₀ of the host in our DFT code (2 atoms): 26 s on 16 vCPUs (Intel Xeon).", "G₀W₀ of a doped supercell in our DFT code, 2 runs (54 atoms): 98 to 244 s each on 16 vCPUs (AMD EPYC, Intel Xeon)."]}